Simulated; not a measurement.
{"formula": "CeAuAl", "space_group": "Pnma", "property": "orbital make-up of the electronic states", "method": {"name": "r²SCAN, with Löwdin's projections of the states", "program": "our DFT code", "known_error": "In our tests on 61 crystals, our DFT code and VASP agreed within 0.05 eV on a centre and 1 point on a share nine times in ten, but another choice of orbitals often changes a share by 10 to 60% of itself, and typically moves a centre by 0.1 eV, or by 0.3 for an early metal's d and 0.7 for a metal's p."}, "notes": ["Our DFT code projects the states on free atoms' orbitals, made orthogonal by Löwdin's method, and our own script averages over energy, so counts and shares are approximate.", "A shell's centre is the mean energy of the middle 80% of its filled states, over all its element's atoms, and its marks are the means around their 10% and 90% points. Its count includes its share of the bonds, so a formally empty shell has one too.", "Energies are from the Fermi level, and states are counted down to −12 eV, or −17 for Ce 5d and Al 3p. A shell may have gaps between its marks, so its centre is a mean and needn't be a level. Weight in a distant band can pull a mark far out, and the centre too.", "Densities of states are of both spins, and are converged to about 5%, except beside narrow peaks and in dips. Those at the Fermi level are averaged over about 0.1 eV, so beside a steep edge they take in its tail.", "The rest of the states lies in shells that aren't named, such as most elements' outer s, or in no orbital, as between the atoms. Most metals' empty p shells aren't projected on, so their neighbours' counts and shares take in part of that weight.", "The d shell of Ce is wide enough to take in part of the neighbours' states, so its weight in the filled states and at the Fermi level can be too high.", "These states are calculated without spin–orbit coupling, which would split Au 5d and Ce 4f.", "The remaining notes are on the crystal's structure and ground state.", "r²SCAN leaves the 4f electron of trivalent Ce at the Fermi level, which can make an insulator a metal. A partly filled 4f shell has several states in r²SCAN, and a calculation can end in one that is up to 0.1 eV per atom above the lowest.", "r²SCAN can give a metal moments that are too large, or that the real one lacks, and can choose the wrong order."], "caution": "The crystal's structure or ground state is in some doubt; see the notes after the results.", "values": {"filled_shells": {"Ce 5d": {"electrons_per_atom": 2.2, "centre_eV": -2.38, "lower_mark_eV": -6.1, "upper_mark_eV": -0.3}, "Ce 4f": {"electrons_per_atom": 1.2, "centre_eV": -0.34, "lower_mark_eV": -1.5, "upper_mark_eV": -0.1}, "Au 5d": {"electrons_per_atom": 9.5, "centre_eV": -5.22, "lower_mark_eV": -5.9, "upper_mark_eV": -4.4}, "Al 3p": {"electrons_per_atom": 2.3, "centre_eV": -2.34, "lower_mark_eV": -5.8, "upper_mark_eV": -0.3}}, "states_at_the_fermi_level_per_eV_per_atom": 0.95, "mean_states_per_eV_per_atom_in_ranges_from_the_fermi_level": {"−1.5 to 0 eV": 0.86, "−0.3 to 0 eV": 1.3, "0 to 0.3 eV": 0.72, "0 to 1.5 eV": 1.79}, "shares_at_the_fermi_level_percent": {"Ce 5d": 33, "Ce 4f": 29, "Al 3p": 25, "Au 5d": 4, "the rest": 9}, "states_at_the_fermi_level_per_eV_per_atom_of_its_element": {"Ce 5d": 0.95, "Ce 4f": 0.84, "Au 5d": 0.1, "Al 3p": 0.71}}, "structure": {"cell": {"a": 7.567, "b": 4.595, "c": 7.74}, "sites": [["Ce", "4c", 0.0098, 0.25, 0.1953], ["Au", "4c", 0.2973, 0.25, 0.9082], ["Al", "4c", 0.1716, 0.25, 0.5811]], "relaxed_in": "r²SCAN", "starting_structure": "a calculated one from the Materials Project"}, "ground_state": {"method": "r²SCAN", "program": "our DFT code", "energy_above_hull_meV_per_atom": 0, "magnetic_order": "ferromagnetic", "kind_of_order_is_decided_in_this_method": false}, "notes_on_the_results": {"notes": ["Within 1.5 eV of the Fermi level the density of states, per eV and atom and averaged over about 0.1 eV, is highest (5.71) at the upper end of that range. Within 1.5 eV of the Fermi level it is lowest (0.35) at the lower end of that range.", "The remaining notes are on the crystal's structure and ground state.", "The crystal's relaxation began in space group P6_3/mmc with 6 atoms in the primitive cell, and didn't keep that symmetry.", "Learned potentials relaxed some other structures of this formula and put them higher, and DFT didn't calculate them, so one may still be lower.", "The magnetic order is undecided, since the lowest states are too close to rank with confidence."]}, "run_times": {"this_property": ["Our DFT code, r²SCAN single point with density of states (24 atoms, 128 k-points, 504-point k-mesh for the density of states, spin-polarised): 8.7 min on 16 vCPUs (AMD EPYC)."]}}